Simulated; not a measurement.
{"series": "A film of a tetragonal (P4mm) perovskite-type crystal (001), 21 cation planes thick, ending in BO₂, at the polar bulk's lattice, between Pt(001) electrodes", "what_changes": "the film", "about": "These values are gathered from the members' own records, and the series may have further members that aren't given here. A pair of members is compared in the methods that have both. The methods disagree on it if two put it in opposite orders, each by more than any stated margin, and it's otherwise too close to tell if one is within that margin. Signs are counted likewise. A percentage is null where the mean size is within the margin. Agreement between methods doesn't show that they're right.", "quantities": [{"quantity": "the electron barrier at the top electrode, with the polarisation pointing towards it, with HSE06's band edges, in eV", "methods_and_checks": ["Each is a shorted, periodic stack at 0 K, relaxed in r²SCAN+rVV10 in VASP from one domain, with interfaces that the learned potential PET-MAD proposed. The other methods are single points on that structure. The electrodes are strained onto the film, by amounts and in cells that can differ between members. An alloy is one ordered arrangement. A stack with an electrode of pure Fe, Co or Ni has collinear spin, and any other has no spin, even if it's magnetic. A barrier is the distance from the Fermi level to the film's band edge, extrapolated to its outermost cations along the straight line of the electrostatic potential at its middle's atoms, whose slope is the field. In a polar (001) fluorite that line is fitted with a tail from each face, which falls to 31% a plane, so its field is the one that the middle would have without the faces' distortions. The values with HSE06's edges are r²SCAN+rVV10's, moved by HSE06's shift of the edge in the film's bulk, so for one bulk their changes are r²SCAN+rVV10's own. These ideal interfaces miss our marks against measured ones, which are rough, oxidised and full of defects. Our 52 barriers with HSE06's edges are a mean of 0.6 eV (28%) off, counting three that we couldn't calculate as wholly wrong, and their changes between electrodes 0.47 eV (94%), with 71% of signs right. In GaN the Fermi level always came out too near the valence band, by up to 1.2 eV. In our own tests, HSE06 in the whole stack differed from its edges alone by a mean of 0.15 eV, and by up to 0.7 (25%). An electrode twice as thick moved two stacks' barriers by up to 0.07 eV (3%), and Quantum ESPRESSO matched VASP's PBEsol barriers to a mean of 0.01 eV (under 1%). Faces of nearly the same energy can have very different barriers, and the search can miss a lower one. Between HfO₂, Hf₀.₅Zr₀.₅O₂ and ZrO₂ on one electrode, beyond the usual shift between those films, 30% of the barriers differed by over 0.25 eV (14% of their mean), and the worst by 2.5 eV, which can reverse the change on switching. So such a difference may come from the face that was found, and not from the film or electrode."]}, {"quantity": "the electron barrier at the top electrode, with the polarisation pointing towards it, in eV", "methods_and_checks": ["Each is a shorted, periodic stack at 0 K, relaxed in r²SCAN+rVV10 in VASP from one domain, with interfaces that the learned potential PET-MAD proposed. The other methods are single points on that structure. The electrodes are strained onto the film, by amounts and in cells that can differ between members. An alloy is one ordered arrangement. A stack with an electrode of pure Fe, Co or Ni has collinear spin, and any other has no spin, even if it's magnetic. A barrier is the distance from the Fermi level to the film's band edge, extrapolated to its outermost cations along the straight line of the electrostatic potential at its middle's atoms, whose slope is the field. In a polar (001) fluorite that line is fitted with a tail from each face, which falls to 31% a plane, so its field is the one that the middle would have without the faces' distortions. These ideal interfaces miss our marks against measured ones, which are rough, oxidised and full of defects. Our 52 barriers with HSE06's edges are a mean of 0.6 eV (28%) off, counting three that we couldn't calculate as wholly wrong, and their changes between electrodes 0.47 eV (94%), with 71% of signs right. In GaN the Fermi level always came out too near the valence band, by up to 1.2 eV. In our own tests, HSE06 in the whole stack differed from its edges alone by a mean of 0.15 eV, and by up to 0.7 (25%). An electrode twice as thick moved two stacks' barriers by up to 0.07 eV (3%), and Quantum ESPRESSO matched VASP's PBEsol barriers to a mean of 0.01 eV (under 1%). Faces of nearly the same energy can have very different barriers, and the search can miss a lower one. Between HfO₂, Hf₀.₅Zr₀.₅O₂ and ZrO₂ on one electrode, beyond the usual shift between those films, 30% of the barriers differed by over 0.25 eV (14% of their mean), and the worst by 2.5 eV, which can reverse the change on switching. So such a difference may come from the face that was found, and not from the film or electrode."], "members": [{"member": "BaTiO₃", "note": "Its cell has 16 Å², with an electrode strained by up to 1%. It has doubts on the k-mesh. ", "r²SCAN+rVV10": -0.26, "PBEsol": -0.26, "LDA": -0.26, "RPBE": -0.25, "TASK": -0.27}, {"member": "PbTiO₃", "note": "Its cell has 15 Å², with an electrode strained by up to 1%. It has doubts on a band edge that may pin a lower method.", "r²SCAN+rVV10": 0.43, "PBEsol": 0.25, "LDA": 0.2, "RPBE": 0.28, "TASK": 0.58}], "agreement": {"margin": 0.05, "all methods": {"on_each_member's_sign": {"agree": 2, "disagree": 0}, "on_each_pair's_order": {"agree": 1, "disagree": 0}}, "PBEsol against r²SCAN+rVV10": {"on_each_member's_sign": {"agree": 2, "disagree": 0}, "on_each_pair's_order": {"agree": 1, "disagree": 0}, "mean_difference": -0.09, "mean_absolute_difference_as_percent_of_the_mean_size": 26.1, "mean_absolute_difference_in_changes_between_members_as_percent_of_their_mean_size": 26.1}, "LDA against r²SCAN+rVV10": {"on_each_member's_sign": {"agree": 2, "disagree": 0}, "on_each_pair's_order": {"agree": 1, "disagree": 0}, "mean_difference": -0.115, "mean_absolute_difference_as_percent_of_the_mean_size": 33.3, "mean_absolute_difference_in_changes_between_members_as_percent_of_their_mean_size": 33.3}, "RPBE against r²SCAN+rVV10": {"on_each_member's_sign": {"agree": 2, "disagree": 0}, "on_each_pair's_order": {"agree": 1, "disagree": 0}, "mean_difference": -0.07, "mean_absolute_difference_as_percent_of_the_mean_size": 23.2, "mean_absolute_difference_in_changes_between_members_as_percent_of_their_mean_size": 23.2}, "TASK against r²SCAN+rVV10": {"on_each_member's_sign": {"agree": 2, "disagree": 0}, "on_each_pair's_order": {"agree": 1, "disagree": 0}, "mean_difference": 0.07, "mean_absolute_difference_as_percent_of_the_mean_size": 23.2, "mean_absolute_difference_in_changes_between_members_as_percent_of_their_mean_size": 23.2}}}, {"quantity": "the electron barrier at the top electrode, with the polarisation pointing away from it, with HSE06's band edges, in eV", "methods_and_checks": ["Each is a shorted, periodic stack at 0 K, relaxed in r²SCAN+rVV10 in VASP from one domain, with interfaces that the learned potential PET-MAD proposed. The other methods are single points on that structure. The electrodes are strained onto the film, by amounts and in cells that can differ between members. An alloy is one ordered arrangement. A stack with an electrode of pure Fe, Co or Ni has collinear spin, and any other has no spin, even if it's magnetic. A barrier is the distance from the Fermi level to the film's band edge, extrapolated to its outermost cations along the straight line of the electrostatic potential at its middle's atoms, whose slope is the field. In a polar (001) fluorite that line is fitted with a tail from each face, which falls to 31% a plane, so its field is the one that the middle would have without the faces' distortions. The values with HSE06's edges are r²SCAN+rVV10's, moved by HSE06's shift of the edge in the film's bulk, so for one bulk their changes are r²SCAN+rVV10's own. These ideal interfaces miss our marks against measured ones, which are rough, oxidised and full of defects. Our 52 barriers with HSE06's edges are a mean of 0.6 eV (28%) off, counting three that we couldn't calculate as wholly wrong, and their changes between electrodes 0.47 eV (94%), with 71% of signs right. In GaN the Fermi level always came out too near the valence band, by up to 1.2 eV. In our own tests, HSE06 in the whole stack differed from its edges alone by a mean of 0.15 eV, and by up to 0.7 (25%). An electrode twice as thick moved two stacks' barriers by up to 0.07 eV (3%), and Quantum ESPRESSO matched VASP's PBEsol barriers to a mean of 0.01 eV (under 1%). Faces of nearly the same energy can have very different barriers, and the search can miss a lower one. Between HfO₂, Hf₀.₅Zr₀.₅O₂ and ZrO₂ on one electrode, beyond the usual shift between those films, 30% of the barriers differed by over 0.25 eV (14% of their mean), and the worst by 2.5 eV, which can reverse the change on switching. So such a difference may come from the face that was found, and not from the film or electrode."], "members": [{"member": "BaTiO₃", "note": "Its cell has 16 Å², with an electrode strained by up to 1%. It has doubts on the k-mesh. "}, {"member": "PbTiO₃", "note": "Its cell has 15 Å², with an electrode strained by up to 1%. It has doubts on a band edge that may pin a lower method.", "HSE06's edges on r²SCAN+rVV10's line-up": 1.41}]}, {"quantity": "the electron barrier at the top electrode, with the polarisation pointing away from it, in eV", "methods_and_checks": ["Each is a shorted, periodic stack at 0 K, relaxed in r²SCAN+rVV10 in VASP from one domain, with interfaces that the learned potential PET-MAD proposed. The other methods are single points on that structure. The electrodes are strained onto the film, by amounts and in cells that can differ between members. An alloy is one ordered arrangement. A stack with an electrode of pure Fe, Co or Ni has collinear spin, and any other has no spin, even if it's magnetic. A barrier is the distance from the Fermi level to the film's band edge, extrapolated to its outermost cations along the straight line of the electrostatic potential at its middle's atoms, whose slope is the field. In a polar (001) fluorite that line is fitted with a tail from each face, which falls to 31% a plane, so its field is the one that the middle would have without the faces' distortions. These ideal interfaces miss our marks against measured ones, which are rough, oxidised and full of defects. Our 52 barriers with HSE06's edges are a mean of 0.6 eV (28%) off, counting three that we couldn't calculate as wholly wrong, and their changes between electrodes 0.47 eV (94%), with 71% of signs right. In GaN the Fermi level always came out too near the valence band, by up to 1.2 eV. In our own tests, HSE06 in the whole stack differed from its edges alone by a mean of 0.15 eV, and by up to 0.7 (25%). An electrode twice as thick moved two stacks' barriers by up to 0.07 eV (3%), and Quantum ESPRESSO matched VASP's PBEsol barriers to a mean of 0.01 eV (under 1%). Faces of nearly the same energy can have very different barriers, and the search can miss a lower one. Between HfO₂, Hf₀.₅Zr₀.₅O₂ and ZrO₂ on one electrode, beyond the usual shift between those films, 30% of the barriers differed by over 0.25 eV (14% of their mean), and the worst by 2.5 eV, which can reverse the change on switching. So such a difference may come from the face that was found, and not from the film or electrode."], "members": [{"member": "BaTiO₃", "note": "Its cell has 16 Å², with an electrode strained by up to 1%. It has doubts on the k-mesh. ", "r²SCAN+rVV10": 0.36, "PBEsol": 0.26, "LDA": 0.24, "RPBE": 0.29, "TASK": 0.49}, {"member": "PbTiO₃", "note": "Its cell has 15 Å², with an electrode strained by up to 1%. It has doubts on a band edge that may pin a lower method.", "r²SCAN+rVV10": 0.89, "PBEsol": 0.7, "LDA": 0.65, "RPBE": 0.74, "TASK": 1.12}], "agreement": {"margin": 0.05, "all methods": {"on_each_member's_sign": {"agree": 2, "disagree": 0}, "on_each_pair's_order": {"agree": 1, "disagree": 0}}, "PBEsol against r²SCAN+rVV10": {"on_each_member's_sign": {"agree": 2, "disagree": 0}, "on_each_pair's_order": {"agree": 1, "disagree": 0}, "mean_difference": -0.145, "mean_absolute_difference_as_percent_of_the_mean_size": 23.2, "mean_absolute_difference_in_changes_between_members_as_percent_of_their_mean_size": 17.0}, "LDA against r²SCAN+rVV10": {"on_each_member's_sign": {"agree": 2, "disagree": 0}, "on_each_pair's_order": {"agree": 1, "disagree": 0}, "mean_difference": -0.18, "mean_absolute_difference_as_percent_of_the_mean_size": 28.8, "mean_absolute_difference_in_changes_between_members_as_percent_of_their_mean_size": 22.6}, "RPBE against r²SCAN+rVV10": {"on_each_member's_sign": {"agree": 2, "disagree": 0}, "on_each_pair's_order": {"agree": 1, "disagree": 0}, "mean_difference": -0.11, "mean_absolute_difference_as_percent_of_the_mean_size": 17.6, "mean_absolute_difference_in_changes_between_members_as_percent_of_their_mean_size": 15.1}, "TASK against r²SCAN+rVV10": {"on_each_member's_sign": {"agree": 2, "disagree": 0}, "on_each_pair's_order": {"agree": 1, "disagree": 0}, "mean_difference": 0.18, "mean_absolute_difference_as_percent_of_the_mean_size": 28.8, "mean_absolute_difference_in_changes_between_members_as_percent_of_their_mean_size": 18.9}}}, {"quantity": "the upward polarisation in the film's middle, as a share of the bulk's at the same strain, after relaxing from the upward state", "methods_and_checks": ["Each is a shorted, periodic stack at 0 K, relaxed in r²SCAN+rVV10 in VASP from one domain, with interfaces that the learned potential PET-MAD proposed. The other methods are single points on that structure. The electrodes are strained onto the film, by amounts and in cells that can differ between members. An alloy is one ordered arrangement. A stack with an electrode of pure Fe, Co or Ni has collinear spin, and any other has no spin, even if it's magnetic. The barriers' changes on switching also miss our mark. Eight are a mean of 0.7 eV (130%) from measured ones, which is worse than guessing no change. SrRuO₃'s screening length on BaTiO₃ is 2.1 and 3.4 times two measured ones. An electrode twice as thick moved two stacks' changes by 0.05 eV (14 and 10%). Faces of nearly the same energy can have very different barriers, and the search can miss a lower one. Between HfO₂, Hf₀.₅Zr₀.₅O₂ and ZrO₂ on one electrode, beyond the usual shift between those films, 30% of the barriers differed by over 0.25 eV (14% of their mean), and the worst by 2.5 eV, which can reverse the change on switching. So such a difference may come from the face that was found, and not from the film or electrode."], "members": [{"member": "BaTiO₃", "note": "Its cell has 16 Å², with an electrode strained by up to 1%. It has doubts on the k-mesh. ", "r²SCAN+rVV10": 0.81}, {"member": "PbTiO₃", "note": "Its cell has 15 Å², with an electrode strained by up to 1%. It has doubts on a band edge that may pin a lower method.", "r²SCAN+rVV10": 0.96}]}, {"quantity": "the top electrode's electron barrier with the polarisation pointing away from it, less that with it pointing towards it, in eV", "methods_and_checks": ["Each is a shorted, periodic stack at 0 K, relaxed in r²SCAN+rVV10 in VASP from one domain, with interfaces that the learned potential PET-MAD proposed. The other methods are single points on that structure. The electrodes are strained onto the film, by amounts and in cells that can differ between members. An alloy is one ordered arrangement. A stack with an electrode of pure Fe, Co or Ni has collinear spin, and any other has no spin, even if it's magnetic. A barrier is the distance from the Fermi level to the film's band edge, extrapolated to its outermost cations along the straight line of the electrostatic potential at its middle's atoms, whose slope is the field. In a polar (001) fluorite that line is fitted with a tail from each face, which falls to 31% a plane, so its field is the one that the middle would have without the faces' distortions. A cubic electrode on a perovskite starts from one registry in both polarities, and otherwise each polarity has its own lowest interfaces. A change in their bonding can outweigh the imperfect screening, and reverse the sign. The barriers' changes on switching also miss our mark. Eight are a mean of 0.7 eV (130%) from measured ones, which is worse than guessing no change. SrRuO₃'s screening length on BaTiO₃ is 2.1 and 3.4 times two measured ones. An electrode twice as thick moved two stacks' changes by 0.05 eV (14 and 10%). Faces of nearly the same energy can have very different barriers, and the search can miss a lower one. Between HfO₂, Hf₀.₅Zr₀.₅O₂ and ZrO₂ on one electrode, beyond the usual shift between those films, 30% of the barriers differed by over 0.25 eV (14% of their mean), and the worst by 2.5 eV, which can reverse the change on switching. So such a difference may come from the face that was found, and not from the film or electrode."]}, {"quantity": "the top electrode's effective screening length, in Å", "methods_and_checks": ["Each is a shorted, periodic stack at 0 K, relaxed in r²SCAN+rVV10 in VASP from one domain, with interfaces that the learned potential PET-MAD proposed. The other methods are single points on that structure. The electrodes are strained onto the film, by amounts and in cells that can differ between members. An alloy is one ordered arrangement. A stack with an electrode of pure Fe, Co or Ni has collinear spin, and any other has no spin, even if it's magnetic. A barrier is the distance from the Fermi level to the film's band edge, extrapolated to its outermost cations along the straight line of the electrostatic potential at its middle's atoms, whose slope is the field. In a polar (001) fluorite that line is fitted with a tail from each face, which falls to 31% a plane, so its field is the one that the middle would have without the faces' distortions. The effective screening length is ε₀ times the barrier's change on switching, over the displacement field's. A cubic electrode on a perovskite starts from one registry in both polarities, and otherwise each polarity has its own lowest interfaces. A change in their bonding can outweigh the imperfect screening, and reverse the sign. The barriers' changes on switching also miss our mark. Eight are a mean of 0.7 eV (130%) from measured ones, which is worse than guessing no change. SrRuO₃'s screening length on BaTiO₃ is 2.1 and 3.4 times two measured ones. An electrode twice as thick moved two stacks' changes by 0.05 eV (14 and 10%). Faces of nearly the same energy can have very different barriers, and the search can miss a lower one. Between HfO₂, Hf₀.₅Zr₀.₅O₂ and ZrO₂ on one electrode, beyond the usual shift between those films, 30% of the barriers differed by over 0.25 eV (14% of their mean), and the worst by 2.5 eV, which can reverse the change on switching. So such a difference may come from the face that was found, and not from the film or electrode."]}, {"quantity": "the field along the polarisation, in MV/cm", "methods_and_checks": ["Each is a shorted, periodic stack at 0 K, relaxed in r²SCAN+rVV10 in VASP from one domain, with interfaces that the learned potential PET-MAD proposed. The other methods are single points on that structure. The electrodes are strained onto the film, by amounts and in cells that can differ between members. An alloy is one ordered arrangement. A stack with an electrode of pure Fe, Co or Ni has collinear spin, and any other has no spin, even if it's magnetic. A barrier is the distance from the Fermi level to the film's band edge, extrapolated to its outermost cations along the straight line of the electrostatic potential at its middle's atoms, whose slope is the field. In a polar (001) fluorite that line is fitted with a tail from each face, which falls to 31% a plane, so its field is the one that the middle would have without the faces' distortions. A cubic electrode on a perovskite starts from one registry in both polarities, and otherwise each polarity has its own lowest interfaces. A change in their bonding can outweigh the imperfect screening, and reverse the sign. The barriers' changes on switching also miss our mark. Eight are a mean of 0.7 eV (130%) from measured ones, which is worse than guessing no change. SrRuO₃'s screening length on BaTiO₃ is 2.1 and 3.4 times two measured ones. An electrode twice as thick moved two stacks' changes by 0.05 eV (14 and 10%). Faces of nearly the same energy can have very different barriers, and the search can miss a lower one. Between HfO₂, Hf₀.₅Zr₀.₅O₂ and ZrO₂ on one electrode, beyond the usual shift between those films, 30% of the barriers differed by over 0.25 eV (14% of their mean), and the worst by 2.5 eV, which can reverse the change on switching. So such a difference may come from the face that was found, and not from the film or electrode."]}]}